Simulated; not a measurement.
{"formula": "BaAu6Sn8", "space_group": "R-3", "property": "plasma frequency and Fermi velocity", "method": {"name": "r²SCAN", "program": "The DFT code and BoltzTraP2 26.3.1", "known_error": "In our tests on 28 metals, its plasma frequencies missed the measured ones by 13% in the median and were mostly too high, most of all in the magnets Fe and FeSn, at 1.7 and 2.6 times the measured."}, "notes": ["BoltzTraP2 interpolated the bands from 2036 irreducible k-points. The sums over the Fermi surface are at 300 K, without spin–orbit coupling. The plasma frequency is Drude's, unscreened. All electrons are taken to have one mean free path λ, which isn't calculated. Correlations that make electrons heavier are left out."], "values": {"plasma_frequency_eV": 3.54, "rms_fermi_velocity_1e5_m_per_s": 5.56, "resistivity_times_mean_free_path_1e-16_ohm_m2": 23.3, "lowest_plasma_frequency_eV": 3.35, "highest_plasma_frequency_eV": 3.64, "resistivity_times_mean_free_path_along_best_axis_1e-16_ohm_m2": 23.0, "resistivity_times_mean_free_path_along_worst_axis_1e-16_ohm_m2": 23.8}, "structure": {"cell": {"a": 7.983, "c": 21.852}, "sites": [["Ba", "3a", 0, 0, 0], ["Au", "18f", 0.001, 0.3044, 0.2452], ["Sn", "6c", 0, 0, 0.3212], ["Sn", "18f", -0.0019, 0.3575, 0.7818]], "relaxed_in": "r²SCAN", "starting_structure": "a calculated one from the Alexandria database"}, "ground_state": {"method": "r²SCAN", "program": "dft", "energy_above_hull_meV_per_atom": 132, "magnetic_order": "none"}, "notes_on_the_results": {"notes": ["The plasma frequency is 3.64 eV in the ab plane and 3.35 along c, with a root mean square of 3.54. On their own k-mesh, these sums have 0.42 states per eV and atom at the Fermi level.", "The resistivity times λ is 23.0 × 10⁻¹⁶ Ω m² in the ab plane and 23.8 along c, with a harmonic mean of 23.3."]}, "run_times": {"this_property": ["r²SCAN single point with band energies, 11 runs (15 atoms, 5×5×5 k-mesh): from 19 s (bands at 40 k-points) to 82 s (bands at 825 k-points) on 16 vCPUs (Intel Xeon), summing to 9.7 min.", "BoltzTraP2, band interpolation and Boltzmann transport, 5 runs (15 atoms, 8 bands): from 2 s (40 irreducible k-points) to 22 s (2,036 irreducible k-points) on 4 vCPUs (AMD EPYC), summing to 40 s.", "Together these used 2.6 vCPU-hours."]}}